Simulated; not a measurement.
{"formula": "Ba2ZnS3", "space_group": "Pnma", "property": "dielectric response", "method": {"name": "r²SCAN perturbation theory for the field, and r²SCAN+rVV10 finite displacements for the vibrations, at 0 K", "program": "dft", "known_error": "In our tests against measurements, in r²SCAN, electronic permittivities of main-group and closed-shell compounds were typically 4% too high (65 crystals), and static ones under 20 were 4% off (85, mostly measured at room temperature)."}, "notes": ["The indices and the reflectance, at normal incidence, hold well below the gap and above the vibrations, and the polarisability is by Clausius and Mossotti's relation. A single permittivity is a mean over directions, and the single index and the reflectance follow from the mean electronic permittivity. The principal indices are listed lowest first, and the birefringence is their spread.", "Tensors have x along a and y in the plane of a and b, and a Born tensor is that of the atom at its site's listed position, with a row for each direction of the field. An element's sites are numbered in the structure's order.", "The listed frequencies are harmonic, at Γ and transverse, with each degenerate set given once. Stability away from Γ wasn't calculated.", "The remaining notes are on the crystal's structure and ground state.", "The gap in r²SCAN+rVV10 is typically 20 to 30% too narrow, by our tests."], "structure": {"cell": {"a": 8.78, "b": 4.242, "c": 16.987}, "sites": [["Ba", "4c", 0.0808, 0.25, 0.2124], ["Ba", "4c", 0.2481, 0.25, 0.9553], ["Zn", "4c", 0.1358, 0.25, 0.6348], ["S", "4c", 0.1813, 0.25, 0.771], ["S", "4c", 0.3714, 0.25, 0.5714], ["S", "4c", 0.491, 0.25, 0.102]], "relaxed_in": "r²SCAN+rVV10", "starting_structure": "a calculated one from the Materials Project"}, "values": {"static_permittivity": 12.0, "electronic_permittivity": 5.03, "ionic_permittivity": 6.98, "refractive_index": 2.24, "principal_refractive_indices": [2.217, 2.231, 2.282], "birefringence": 0.065, "reflectance_below_the_gap": 0.147, "electronic_polarisability_Å3_per_formula_unit": 21.7, "static_permittivity_tensor": [[11.8, 0, 0], [0, 13.1, 0], [0, 0, 11.2]], "electronic_permittivity_tensor": [[4.91, 0, 0], [0, 5.21, 0], [0, 0, 4.98]], "born_charges_e": [{"site": "Ba1", "mean": 2.55, "tensor": [[2.59, 0, -0.42], [0, 2.83, 0], [-0.5, 0, 2.22]]}, {"site": "Ba2", "mean": 2.73, "tensor": [[2.75, 0, -0.05], [0, 2.35, 0], [-0.11, 0, 3.09]]}, {"site": "Zn", "mean": 1.91, "tensor": [[1.58, 0, -0.09], [0, 2.37, 0], [-0.09, 0, 1.76]]}, {"site": "S1", "mean": -2.41, "tensor": [[-2.3, 0, 0.06], [0, -2.28, 0], [-0.02, 0, -2.63]]}, {"site": "S2", "mean": -2.37, "tensor": [[-2.48, 0, 0.04], [0, -2.2, 0], [0.05, 0, -2.44]]}, {"site": "S3", "mean": -2.41, "tensor": [[-2.13, 0, 0.08], [0, -3.08, 0], [0.1, 0, -2.01]]}], "infrared_active_frequencies_cm-1": [49, 68, 71, 83, 88, 99, 105, 107, 112, 115, 117, 127, 172, 177, 180, 183, 201, 203, 211, 225, 234, 247, 248, 272, 276, 298, 298], "permittivity_that_each_adds": [0.0, 0.02, 0.0, 0.02, 0.0, 0.0, 0.1, 0.02, 0.59, 0.0, 0.48, 0.75, 0.05, 2.46, 0.1, 0.15, 0.83, 0.83, 0.01, 0.08, 0.13, 0.04, 0.11, 0.03, 0.09, 0.02, 0.07], "other_optical_frequencies_cm-1": [41, 45, 45, 64, 67, 67, 68, 75, 76, 85, 86, 89, 92, 96, 97, 100, 109, 113, 117, 122, 133, 177, 178, 180, 184, 188, 189, 189, 190, 204, 211, 215, 215, 215, 215, 231, 238, 257, 274, 299, 303, 319], "highest_polar_longitudinal_frequency_cm-1": 320}, "ground_state": {"method": "r²SCAN+rVV10", "program": "dft", "energy_above_hull_meV_per_atom": 0, "magnetic_order": "none"}, "notes_on_the_results": {"notes": ["Of the 6.98 that the ions add to the mean permittivity, 2.46 comes from the vibration at 177 cm⁻¹ (kinetic energy 77% S and 14% Ba), 0.83 from that at 203 cm⁻¹ (78% S and 13% Zn) and 0.83 from that at 201 cm⁻¹ (78% S and 15% Zn). The lowest vibration that adds 0.1 or more is at 112 cm⁻¹ (49% Ba, 30% Zn and 21% S), and adds 0.59. The polar vibrations' mean frequency, weighted by what each adds and taken over inverse squares, is 158 cm⁻¹.", "The lowest optical vibration's kinetic energy is 73% Ba and 17% S, and the highest one's 80% S and 17% Zn.", "The structure's symmetry forbids piezoelectricity."]}, "run_times": {"this_property": ["r²SCAN+rVV10 finite-difference Γ-point phonons with their ground state (24 atoms, 30 k-points): 3.0 min on 16 vCPUs (AMD EPYC).", "r²SCAN DFPT permittivity and Born charges with their ground state (24 atoms, 30 k-points, further k-points of its own for the field's response): 58 s on 16 vCPUs (AMD EPYC).", "Together these used 63 vCPU-minutes."]}}